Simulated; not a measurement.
{"formula": "In2S5", "space_group": "Cc", "property": "Seebeck coefficient against doping and temperature", "of": {"carriers": "electrons"}, "method": {"name": "Boltzmann equation at a constant relaxation time, on r²SCAN's bands with spin–orbit coupling and without rVV10", "program": "The DFT code and BoltzTraP2 26.3.1", "known_error": "In our only tests with gaps over 1 eV in r²SCAN, on three oxides and TiCoSb, whose gaps reach 2.2 eV, it fell short of all 14 measured coefficients, typically by a third. Our checks add no k-points between the lines that a note describes, so a value can occasionally be off by several times what they show, above all where many bands cross near an edge, as in a supercell."}, "notes": ["Each mass is that of one parabolic band with as many electrons and the same conductivity or Seebeck coefficient.", "The values without an axis are for grains of all orientations side by side. In so low a symmetry the axes are the conductivity's principal ones, which are found anew at each doping and temperature.", "While one sign of carrier conducts, the coefficient depends on how the relaxation time changes with energy, and not on its length. The second set of values has scattering in proportion to the density of states, which in doped crystals missed measurements by more, nearly always falling short, and sometimes had the wrong sign.", "The highest power factor is sought among the dopings of 10¹⁷ to 10²¹ per cm³ that give the coefficient the carriers' own sign, and leave the Fermi level within 0.5 eV of the gap.", "Doping only moves the Fermi level in the static crystal's bands, which is crude at 10²¹ per cm³. Phonon drag and polarons are left out, and whether the crystal can be so doped or so heated isn't calculated.", "The remaining notes are on the crystal's structure and ground state.", "The gap in r²SCAN+rVV10 is typically 20 to 30% too narrow, by our tests."], "caution": "Some of these results are doubtful; see the notes after them.", "structure": {"cell": {"a": 3.98, "b": 14.93, "c": 11.157, "beta": 94.26}, "sites": [["In", "4a", 0, 0.0127, 0], ["In", "4a", 0.0507, 0.3765, 0.7427], ["S", "4a", 0.0512, 0.0199, 0.2612], ["S", "4a", 0.1035, 0.3167, 0.1374], ["S", "4a", 0.3729, 0.3509, 0.9906], ["S", "4a", 0.4358, 0.2819, 0.2788], ["S", "4a", 0.4979, 0.1122, 1.0104]], "relaxed_in": "r²SCAN+rVV10", "starting_structure": "a guess, made by putting other elements into another crystal's structure, and relaxing or resizing it with learned potentials"}, "values": {"net_doping_per_cm3": [1e+18, 1e+19, 1e+20, 1e+21], "seebeck_coefficient_microvolt_per_K": {"300 K": [-357, -172, -51, null], "600 K": [-450, -257, -99, null], "900 K": [-509, -314, -143, null]}, "seebeck_coefficient_with_scattering_by_density_of_states_microvolt_per_K": {"300 K": [-308, -128, -21, null], "600 K": [-393, -201, -46, null], "900 K": [-444, -249, -74, null]}, "seebeck_coefficient_by_axis_microvolt_per_K": {"best conducting": {"300 K": [-356, -170, -47, null], "600 K": [-445, -252, -89, null], "900 K": [-497, -302, -148, null]}, "second": {"300 K": [-358, -173, -54, null], "600 K": [-453, -260, -104, null], "900 K": [-514, -319, -124, null]}, "third": {"300 K": [-359, -174, -53, null], "600 K": [-454, -261, -106, null], "900 K": [-520, -326, -160, null]}}, "conductivity_over_relaxation_time_1e18_per_ohm_m_s": {"300 K": [0.078, 0.76, 6.3, null], "600 K": [0.071, 0.69, 5.9, null], "900 K": [0.063, 0.62, 5.4, null]}, "conductivity_over_relaxation_time_by_axis_1e18_per_ohm_m_s": {"best conducting": {"300 K": [0.094, 0.91, 7.2, null], "600 K": [0.083, 0.81, 6.6, null], "900 K": [0.071, 0.69, 5.8, null]}, "second": {"300 K": [0.079, 0.77, 6.6, null], "600 K": [0.073, 0.71, 6.3, null], "900 K": [0.066, 0.65, 5.7, null]}, "third": {"300 K": [0.061, 0.6, 5.1, null], "600 K": [0.056, 0.55, 4.8, null], "900 K": [0.051, 0.51, 4.6, null]}}, "undoped_seebeck_coefficient_microvolt_per_K": {"900 K": -599}, "undoped_seebeck_coefficient_with_scattering_by_density_of_states_microvolt_per_K": {"900 K": -789}, "undoped_seebeck_coefficient_by_axis_microvolt_per_K": {"best conducting": {"900 K": -572}, "second": {"900 K": -739}, "third": {"900 K": -469}}, "undoped_conductivity_over_relaxation_time_1e18_per_ohm_m_s": {"900 K": 0.0011}, "undoped_conductivity_over_relaxation_time_by_axis_1e18_per_ohm_m_s": {"best conducting": {"900 K": 0.0012}, "second": {"900 K": 0.0012}, "third": {"900 K": 0.001}}, "undoped_carriers_of_each_sign_per_cm3": {"900 K": 1.6e+16}, "fermi_level_above_the_conduction_band_bottom_eV": {"300 K": [-0.04, 0.03, 0.2, null], "600 K": [-0.14, -0.01, 0.18, null], "900 K": [-0.27, -0.08, 0.15, null]}, "conductivity_mass_in_electron_masses": {"300 K": [0.36, 0.37, 0.45, null], "600 K": [0.4, 0.41, 0.48, null], "900 K": [0.45, 0.46, 0.53, null]}, "seebeck_mass_in_electron_masses": {"300 K": [0.35, 0.35, 0.37, null], "600 K": [0.36, 0.36, 0.38, null], "900 K": [0.38, 0.38, 0.41, null]}, "highest_power_factor_over_relaxation_time_1e10_W_per_m_K2_s": {"300 K": 2.3, "600 K": 6.1, "900 K": 11}, "doping_at_that_power_factor_per_cm3": {"300 K": 2e+19, "600 K": 5e+19, "900 K": 1e+20}, "seebeck_coefficient_at_that_power_factor_microvolt_per_K": {"300 K": -133, "600 K": -141, "900 K": -138}, "gap_of_these_bands_eV": 1.44}, "ground_state": {"method": "r²SCAN+rVV10", "program": "dft", "energy_above_hull_meV_per_atom": 73, "magnetic_order": "none"}, "notes_on_the_results": {"notes": ["The bands have a gap of 1.44 eV, against a gap of 1.44 eV without spin–orbit coupling.", "Within 0.3 eV of their bottom, the conduction bands have minima at Γ (one valley).", "The sums count the calculated bands' states within 1.2 eV of the band edges, with BoltzTraP2's limit on the Fermi function's argument (fd._FD_XMAX) set to 60. For the second set, our script finds the mean squared velocity at each energy in bins of 0.005 meV, on up to eight randomly shifted k-meshes.", "BoltzTraP2 interpolated the bands from 649 k-points that symmetry leaves distinct, and misses further points near the edges by about 2 meV. The crystal's lattice planes lie up to 11.1 Å apart, so each k-point near a band edge was put on a line of 12 across the zone, at right angles to those planes. As a check, the sums were repeated with lines of half as many, and with a Fourier series that is smoother from one line to the next, each time with other random shifts. That changes the given tables of Seebeck coefficients and conductivities by 2% or less, with a coefficient's size taken as at least 86 μV/K and at most 500.", "The undoped values hang on the gap, and the coefficient above all on the assumption that electrons and holes have the same relaxation time. At 900 K they hold only for a perfect crystal, since a real one's defects can outnumber so few carriers. At 300 and 600 K so few carriers cross the gap that they aren't given.", "A null Seebeck coefficient at one doping is where the Fermi level would lie over 0.5 eV beyond the gap, which wasn't calculated.", "The remaining notes are on the crystal's structure and ground state.", "The crystal's strongest bonds, judged by their lengths, formed layers before its relaxation, and now form a three-dimensional network.", "An estimate puts this formula's other structure higher. It rests on a stored DFT result in the DFT code's r²SCAN, shifted by a fit to the scale of the DFT code's r²SCAN+rVV10. Only the shift depends on a structure that a learned potential relaxed."]}, "run_times": {"this_property": ["r²SCAN single point (14 atoms, 40 k-points): 10 s on 4 vCPUs (AMD EPYC).", "r²SCAN single point (14 atoms, 135 k-points): 10 s on 16 vCPUs (AMD EPYC).", "r²SCAN single point with band energies (14 atoms, 40 k-points, bands at 83 k-points): 33 s on 16 vCPUs (Intel Xeon).", "r²SCAN single point with band energies, 2 runs (14 atoms, 40 k-points): 17 s (bands at 21 k-points) and 19 s (bands at 30 k-points) on 4 vCPUs (AMD EPYC).", "r²SCAN+SOC single point with band energies, 3 runs (14 atoms, 40 k-points): from 31 s (bands at 81 k-points) to 71 s (bands at 131 k-points) on 16 vCPUs, summing to 2.4 min.", "r²SCAN+SOC single point with band energies, 2 runs (14 atoms, 40 k-points): 2.8 min (bands at 215 k-points) and 3.3 min (bands at 214 k-points) on 16 vCPUs (Intel Xeon).", "BoltzTraP2, band interpolation and Boltzmann transport, 3 runs (14 atoms, 18 bands): from 27 s (649 irreducible k-points) to 30 s (499 irreducible k-points) on 4 vCPUs (Intel Xeon), summing to 85 s.", "BoltzTraP2, band interpolation and search for valleys (14 atoms, 18 bands, 226 irreducible k-points): 4 s on 4 vCPUs (AMD EPYC).", "Together these used 2.6 vCPU-hours."]}}